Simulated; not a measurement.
{"formula": "Ba2BiIr3O12", "space_group": "C2/m", "property": "orbital make-up of the electronic states", "method": {"name": "r²SCAN, with Löwdin's projections of the states", "program": "our DFT code", "known_error": "In our tests on 61 crystals, our DFT code and VASP agreed within 0.05 eV on a centre and 1 point on a share nine times in ten, but another choice of orbitals often changes a share by 10 to 60% of itself, and typically moves a centre by 0.1 eV, or by 0.3 for an early metal's d and 0.7 for a metal's p."}, "notes": ["Our DFT code projects the states on free atoms' orbitals, made orthogonal by Löwdin's method, and our own script averages over energy, so counts and shares are approximate.", "A shell's centre is the mean energy of the middle 80% of its filled states, over all its element's atoms, and its marks are the means around their 10% and 90% points. Its count includes its share of the bonds, so a formally empty shell has one too.", "What a shell has below the lowest energy that is counted, as in the 2s bands of N, O and F, is left out, so its count can be short.", "Energies are from the Fermi level, and states are counted down to −12 eV, or −17 for Ba 5p and Bi 6s. A shell may have gaps between its marks, so its centre is a mean and needn't be a level. Weight in a distant band can pull a mark far out, and the centre too.", "Densities of states are of both spins, and are converged to about 5%, except beside narrow peaks and in dips. Those at the Fermi level are averaged over about 0.1 eV, so beside a steep edge they take in its tail.", "The rest of the states lies in shells that aren't named, such as most elements' outer s, or in no orbital, as between the atoms. Most metals' empty p shells aren't projected on, so their neighbours' counts and shares take in part of that weight.", "The empty d shell of Ba is projected on for the shares, and not for the counts.", "The d shell of Ba is wide enough to take in part of the neighbours' states, so its weight at the Fermi level can be too high.", "These states are calculated without spin–orbit coupling, which would split Ba 5p, Bi 6p and Ir 5d.", "The remaining notes are on the crystal's structure and ground state.", "Without a U, r²SCAN can turn an insulating oxide or halide with moments into a metal.", "The magnetic orders were compared without spin–orbit coupling, which is strong on Ir, and can change which is lowest.", "r²SCAN can give a metal moments that are too large, or that the real one lacks, and can choose the wrong order."], "caution": "The crystal's structure or ground state is in some doubt; see the notes after the results.", "values": {"filled_shells": {"Ba 5p": {"electrons_per_atom": 5.9, "centre_eV": -11.76, "lower_mark_eV": -11.9, "upper_mark_eV": -11.3}, "Bi 6s": {"electrons_per_atom": 1.6, "centre_eV": -9.08, "lower_mark_eV": -10.3, "upper_mark_eV": -2.4}, "Bi 6p": {"electrons_per_atom": 1.2, "centre_eV": -4.33, "lower_mark_eV": -6.9, "upper_mark_eV": -1.0}, "Ir 5d": {"electrons_per_atom": 6.2, "centre_eV": -4.46, "lower_mark_eV": -7.6, "upper_mark_eV": -0.4}, "O 2p": {"electrons_per_atom": 4.9, "centre_eV": -3.49, "lower_mark_eV": -7.0, "upper_mark_eV": -1.0}}, "states_at_the_fermi_level_per_eV_per_atom": 0.33, "mean_states_per_eV_per_atom_in_ranges_from_the_fermi_level": {"−1.5 to 0 eV": 0.53, "−0.3 to 0 eV": 0.66, "0 to 0.3 eV": 0.19, "0 to 1.5 eV": 0.3}, "shares_at_the_fermi_level_percent": {"O 2p": 48, "Ir 5d": 45, "Ba 5d": 2, "Bi 6p": 2, "Bi 6s": 1, "the rest": 3}, "states_at_the_fermi_level_per_eV_per_atom_of_its_element": {"Ba 5d": 0.047, "Bi 6s": 0.069, "Bi 6p": 0.088, "Ir 5d": 0.88, "O 2p": 0.23}}, "structure": {"cell": {"a": 12.221, "b": 6.993, "c": 7.278, "beta": 125.68}, "sites": [["Ba", "4i", 0.3984, 0, 0.6557], ["Bi", "2a", 0, 0, 0], ["Ir", "2c", 0, 0, 0.5], ["Ir", "4e", 0.25, 0.25, 0], ["O", "4i", 0.1012, 0, 0.3664], ["O", "4i", 0.2228, 0, 0.077], ["O", "8j", 0.1091, 0.3051, 0.0277], ["O", "8j", 0.1167, 0.2142, 0.6792]], "relaxed_in": "r²SCAN", "starting_structure": "a calculated one from the Alexandria database"}, "ground_state": {"method": "r²SCAN", "program": "our DFT code", "energy_above_hull_meV_per_atom": 39, "magnetic_order": "antiferromagnetic"}, "notes_on_the_results": {"notes": ["Within 1.5 eV of the Fermi level the density of states, per eV and atom and averaged over about 0.1 eV, is highest (0.77) at the lower end of that range. Within 1.5 eV of the Fermi level it is lowest (0.003) at the upper end of that range.", "The remaining notes are on the crystal's structure and ground state.", "The crystal's relaxation began in space group R-3m with 18 atoms in the primitive cell, and didn't keep that symmetry.", "Against the structure on which the magnetic orders were first compared, the lowest one's relaxation strains the crystal by up to 2.6% and shifts atoms by up to 0.80 Å."]}, "run_times": {"this_property": ["Our DFT code, r²SCAN single point with density of states, 2 runs (36 atoms, 108 k-points, 726-point k-mesh for the density of states, spin-polarised): 2.8 to 2.9 min each on 16 vCPUs (AMD EPYC).", "Of these, the runs added for the analysis of the shells (methods run: r²SCAN) used 47 vCPU-minutes.", "Of these, the runs added for the analysis of the Fermi level (methods run: r²SCAN) used 45 vCPU-minutes.", "A calculation may also rest on runs that weren't added for it."]}}